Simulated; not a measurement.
{"formula": "HoAuSn", "space_group": "F-43m", "property": "Seebeck coefficient against doping and temperature", "of": {"carriers": "holes"}, "method": {"name": "Boltzmann equation at a constant relaxation time, on HSE06's bands without spin–orbit coupling, as our own script fitted them to its levels and r²SCAN's", "program": "Our DFT code and BoltzTraP2 26.3.1", "known_error": "In our tests on five undoped semimetals at 300 K, it had the wrong sign in two, and missed the measured coefficients by 8 to 79 μV/K, while it gave another, Fe₂VAl, a false gap of about 1 eV. In later tests with our DFT code on ScAs and WSi₂, whose bands overlap by over 1 eV, it had the right signs, and missed their small coefficients by up to 7 μV/K. In our tests on 16 doped crystals with gaps under 1 eV in r²SCAN, it missed 66 measured coefficients by 20 μV/K in the median, and nine in ten by under 70. Those tests were with spin–orbit coupling."}, "notes": ["BoltzTraP2 interpolated the bands from 187 k-points that symmetry leaves distinct, and misses further points near the edges by about 3 meV.", "Each mass is that of one parabolic band with as many holes and the same conductivity or Seebeck coefficient. Those are of the holes alone, and count the undoped crystal's own among them.", "While one sign of carrier conducts, the coefficient depends on how the relaxation time changes with energy, and not on its length. The second set of values has scattering in proportion to the density of states, which in doped crystals missed measurements by more, nearly always falling short, and sometimes had the wrong sign.", "The highest power factor is sought among the dopings of 10¹⁷ to 10²¹ per cm³ that give the coefficient the carriers' own sign, and leave the Fermi level within 0.5 eV of the gap.", "Doping only moves the Fermi level in the static crystal's bands, which is crude at 10²¹ per cm³. Phonon drag and polarons are left out, and whether the crystal can be so doped or so heated isn't calculated.", "The remaining notes are on the crystal's structure and ground state.", "Ho is calculated as trivalent, with its 4f electrons held in the core, so their moment and levels are left out. Its PAW file is pslibrary's, regenerated with an added f projector that was set by agreement with VASP.", "In an intermetallic compound, boride, carbide or silicide of a transition metal, the gap in r²SCAN can be too wide as well as too narrow.", "With spin–orbit coupling a gap in r²SCAN is usually too narrow, so it needn't be nearer the real one than the gap without.", "The ground state's values with spin–orbit coupling are our DFT code's without it, plus the changes that VASP finds in r²SCAN, since our DFT code can't add it with our PAW files that hold 4f electrons in the core."], "caution": "Some of these results are doubtful; see the notes after them.", "values": {"net_doping_per_cm3": [1e+18, 1e+19, 1e+20, 1e+21], "seebeck_coefficient_microvolt_per_K": {"300 K": [300, 294, 119, 28], "600 K": [9, 117, 184, 55], "900 K": [-2, 28, 171, 80]}, "seebeck_coefficient_with_scattering_by_density_of_states_microvolt_per_K": {"300 K": [301, 256, 91, 14], "600 K": [39, 125, 148, 29], "900 K": [21, 44, 140, 44]}, "conductivity_over_relaxation_time_1e18_per_ohm_m_s": {"300 K": [0.13, 0.88, 8.4, 74], "600 K": [1.8, 2.0, 8.3, 72], "900 K": [5.8, 5.8, 9.5, 70]}, "undoped_seebeck_coefficient_microvolt_per_K": {"300 K": 3, "600 K": -5, "900 K": -5}, "undoped_seebeck_coefficient_with_scattering_by_density_of_states_microvolt_per_K": {"300 K": 60, "600 K": 28, "900 K": 18}, "undoped_conductivity_over_relaxation_time_1e18_per_ohm_m_s": {"300 K": 0.095, "600 K": 1.8, "900 K": 5.8}, "undoped_carriers_of_each_sign_per_cm3": {"300 K": 5.5e+17, "600 K": 1.1e+19, "900 K": 3.6e+19}, "fermi_level_below_the_valence_band_top_eV": {"300 K": [-0.08, -0.02, 0.07, 0.35], "600 K": [-0.1, -0.07, 0.04, 0.35], "900 K": [-0.09, -0.08, 0.0, 0.33]}, "conductivity_mass_in_electron_masses": {"300 K": [0.32, 0.32, 0.33, 0.38], "600 K": [0.34, 0.34, 0.35, 0.39], "900 K": [0.35, 0.35, 0.36, 0.4]}, "seebeck_mass_in_electron_masses": {"300 K": [1.0, 0.99, 0.96, 0.93], "600 K": [0.96, 0.96, 0.95, 0.93], "900 K": [0.95, 0.95, 0.95, 0.93]}, "highest_power_factor_over_relaxation_time_1e10_W_per_m_K2_s": {"300 K": 12, "600 K": 31, "900 K": 52}, "doping_at_that_power_factor_per_cm3": {"300 K": 7e+19, "600 K": 2e+20, "900 K": 4e+20}, "seebeck_coefficient_at_that_power_factor_microvolt_per_K": {"300 K": 145, "600 K": 134, "900 K": 127}, "gap_of_these_bands_eV": 0.21}, "structure": {"cell": {"a": 6.657}, "sites": [["Ho", "4a", 0, 0, 0], ["Au", "4c", 0.25, 0.25, 0.25], ["Sn", "4b", 0.5, 0.5, 0.5]], "relaxed_in": "r²SCAN", "starting_structure": "a measured one from the Crystallography Open Database"}, "ground_state": {"method": "r²SCAN", "program": "our DFT code", "energy_above_hull_meV_per_atom": 0, "magnetic_order_without_4f_moments": "none"}, "notes_on_the_results": {"notes": ["The bands are r²SCAN's, corrected by a fit to HSE06's own levels at 58 k-points. Near the edges the fit misses a point that is left out of it by about 1 meV, on average.", "The bands have a gap of 0.21 eV, against a gap of 0.13 eV in r²SCAN. The 4f electrons of Ho are held in the core. That leaves out their moments, which would scatter the carriers, and their levels, which may lie in the gap and trap them.", "Within 0.3 eV of their top, the valence bands have maxima at Γ (one valley, shared by 3 bands).", "These bands leave out spin–orbit coupling, which our DFT code can't give with the PAW files that we made to hold 4f in the core. It would change the coefficient wherever it splits or moves a band's edge, and may well split the holes', which several bands share. In VASP's r²SCAN, the bands have an overlap of 0.05 eV with it, and a gap of 0.11 eV without.", "The undoped crystal's own electrons and holes change the coefficient by 10 μV/K or more up to 10¹⁸ per cm³ at 300 K, up to 10¹⁹ at 600 K and up to 10²⁰ at 900 K, and the second set's often at heavier doping and lower temperature too. Those values, of which some even have their sign reversed, hang on the gap, and on giving electrons and holes the same relaxation time.", "The undoped values hang on the gap, and the coefficient above all on the assumption that electrons and holes have the same relaxation time. At 600 and 900 K the two sets disagree even in its sign, so the bands alone don't settle it."]}, "run_times": {"this_property": ["Our DFT code, r²SCAN single point with band energies, 5 runs (3 atoms, 6×6×6 k-mesh): from 5 s (bands at 40 k-points) to 9 s (bands at 91 k-points) on 4 vCPUs (AMD EPYC), summing to 35 s.", "Gaussian-process model of a hybrid's correction to the bands, 3 runs: 1 s each on 4 vCPUs (AMD EPYC), summing to 3 s.", "Our DFT code, HSE06 single point with band energies, 2 runs (3 atoms, 5×5×5 k-mesh, light settings): 74 s (bands at 20 k-points) and 4.3 min (bands at 28 k-points) on 16 vCPUs (AMD EPYC).", "BoltzTraP2, band interpolation and Boltzmann transport (3 atoms, 4 bands, 187 irreducible k-points): 14 s on 4 vCPUs (AMD EPYC).", "BoltzTraP2, band interpolation and search for valleys (3 atoms, 4 bands, 187 irreducible k-points): 15 s on 4 vCPUs (AMD EPYC).", "Together these used 93 vCPU-minutes."]}}